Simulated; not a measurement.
{"formula": "Cs4Co3F10", "space_group": "P-1", "property": "lattice thermal conductivity", "of": {"temperature_K": 600}, "method": {"name": "the phonons' Boltzmann equation with three-phonon, four-phonon and isotope scattering but none by spins, and wave-like tunnelling between branches, on forces from r²SCAN+U", "program": "The DFT code, phono3py 4.13 and FourPhonon 1.3, with our own scripts for the force constants", "known_error": "In our tests near 300 K, some in PBEsol, crystals that were too anharmonic for this method or had imaginary modes came out at 0.3 to 4 times the measured value."}, "notes": ["The forces are those of the ferrimagnetic state that was calculated, at 0 K. Heat that the spins carry is left out, and so is their scattering of phonons. That scattering would lower the lattice's part, above all where the spins are disordered. In our test at 300 K, MnF₂, MnO and MnTe, and NiO and Fe₂O₃ with a U, came out at 0.7 to 1.4 times their measured conductivities, but Cr₂O₃ at 3.4 times.", "An element's sites are numbered in the order in which the structure lists them.", "Wavevectors q are in the reciprocal axes of the conventional cell.", "The remaining notes are on the crystal's structure and ground state.", "The crystal's structure is within 0.1 Å of space group Cmce.", "In our tests on five chlorides and bromides, the gap in r²SCAN with a U was up to 1.5 eV too narrow. We have tested no fluoride, whose gap may be several eV too narrow.", "r²SCAN+U can choose the wrong magnetic order, or give one to a crystal that really has none.", "With a U, an order of the d orbitals can distort a crystal far more than it really does."], "caution": "Some of these results are doubtful; see the notes after them.", "values": {"conductivity_W_per_m_K": null}, "structure": {"cell": {"a": 6.204, "b": 7.9, "c": 13.872, "alpha": 90.07, "beta": 90.06, "gamma": 113.01}, "sites": [["Cs", "2i", 0.0432, 0.0869, 0.3614], ["Cs", "2i", 0.2417, 0.4882, 0.1096], ["Cs", "2i", 0.2551, 0.5107, 0.6094], ["Cs", "2i", 0.4567, 0.9122, 0.8602], ["Co", "1a", 0, 0, 0], ["Co", "1f", 0.5, 0, 0.5], ["Co", "2i", 0.1226, 0.2406, 0.8459], ["Co", "2i", 0.3786, 0.7579, 0.3451], ["F", "2i", 0.0221, 0.0492, 0.1456], ["F", "2i", 0.115, 0.8001, 0.0377], ["F", "2i", 0.1334, 0.7702, 0.2507], ["F", "2i", 0.1848, 0.8019, 0.4625], ["F", "2i", 0.2449, 0.4902, 0.3549], ["F", "2i", 0.2525, 0.5092, 0.8542], ["F", "2i", 0.3148, 0.1982, 0.9622], ["F", "2i", 0.3622, 0.2311, 0.7479], ["F", "2i", 0.3838, 0.1988, 0.5373], ["F", "2i", 0.4759, 0.9515, 0.6459]], "relaxed_in": "r²SCAN+U (U = 2.3 eV on Co)", "starting_structure": "a measured one from the Crystallography Open Database"}, "ground_state": {"method": "r²SCAN+U", "program": "dft", "energy_above_hull_meV_per_atom": 0, "magnetic_order": "ferrimagnetic"}, "notes_on_the_results": {"notes": ["Those differ slightly, which adds to the error of any difference between the runs, and can by itself fail a check.", "The conductivity isn't settled, since in displacements as large as thermal motion's at 600 K the cubic forces are 40.1% of the harmonic ones, and we trust force constants of the lattice at rest only up to 30%. The fitted force constants give no imaginary phonon.", "Its phonons' widths are on average 17.4% of their frequencies, counting none as over 100%, where we trust this perturbation theory only up to 8%. Without four-phonon scattering, whose calculated rates are unsure once they are so high, the mean width would be 9.8%. The solution itself came to 0.54 W/(m K), as a mean over directions. That and the figures below may be far off, and count as no values. In our tests, crystals that were too anharmonic mostly came out at 0.4 to 0.9 times their measured conductivities, but CuI at 4 times. The force constants were fitted to the forces in 142 randomly displaced supercells, with Born charges found by perturbation theory with PBEsol+U, on the crystal as relaxed in that, with a U of 3.32 eV on Co.", "By direction, the solution came to 0.57 W/(m K) along a, 0.48 along b and 0.60 along c, and its principal values are 0.46, 0.57 and 0.60. The lowest lies 1° from the normal to a and c.", "The heat capacity is 2.19 MJ/(m³ K). In displacements as large as classical thermal motion's, the cubic forces are 40% of the harmonic ones. The strongest bonds set that figure, which says little of a loosely held atom. Over all the modes, most of which carry little heat, the phonons' widths are on average 17.4% of their frequencies, and would be 9.8% without four-phonon scattering. Four-phonon collisions make 28% of the scattering of those that carry the heat.", "Half of the heat is carried by phonons below 29 cm⁻¹, and nine tenths below 168, in a spectrum that reaches 484. Half is carried by free paths of over 4.4 nm, in modes that hold 0.46% of the heat capacity. Half is carried by phonons that are faster than 1.6 km/s, and half by those that live longer than 2.6 ps. These medians follow whichever modes still carry the heat, so more scattering can raise them.", "By frequency, in steps of 50 cm⁻¹ from zero, the shares of the heat are 69, 15, 5, 2, 3 and 2%, with 4% above 300. By branch, counted from the lowest at each wavevector, the first 6 carry 23, 25, 14, 3, 2 and 2%, and the other 96 together 32%.", "These are the 8 modes with the largest shares of the heat on this mesh of 147 wavevectors, each with its number of equivalent wavevectors, its frequency, speed and lifetime, and their joint share: branch 3 at q = (1/7, 0, 0), ×2, 29 cm⁻¹, 3.4 km/s, 5.6 ps, 5.7%; branch 3 at q = (1/7, −1/7, 0), ×2, 29 cm⁻¹, 3.4 km/s, 4.5 ps, 4.6%; branch 2 at q = (0, 0, 1/3), ×2, 15 cm⁻¹, 1.9 km/s, 10 ps, 3.9%; branch 1 at q = (0, 1/7, 0), ×2, 11 cm⁻¹, 1.6 km/s, 20 ps, 3.8%; branch 1 at q = (1/7, 0, 0), ×2, 14 cm⁻¹, 1.8 km/s, 9.3 ps, 2.8%; branch 2 at q = (1/7, 0, 0), ×2, 16 cm⁻¹, 1.8 km/s, 9.1 ps, 2.8%; branch 2 at q = (1/7, −1/7, 0), ×2, 15 cm⁻¹, 1.8 km/s, 9.2 ps, 2.7%; branch 1 at q = (1/7, −1/7, 0), ×2, 15 cm⁻¹, 1.8 km/s, 8.5 ps, 2.6%. The modes nearest Γ also stand for the longer waves that the mesh misses, so their shares, and those of the lowest frequencies, depend on the mesh. The four-phonon rates are sampled at random, so the lifetime and share of a mode that is scattered mostly that way can be far off.", "It would be 18% higher without four-phonon scattering, the same with one isotope of each element, and the same by relaxation times, which treat every collision as resisting the flow. Tunnelling between modes gives 66% of it, or 0.36 W/(m K), which is left out of the shares of the heat above. Our own correction for the longest sound waves, which phono3py's mesh samples poorly, gives 6% of the conductivity. In grains of 100 nm, whose walls scatter every phonon, it is 0.53 W/(m K), or 98% as much. That includes 0.36 W/(m K) of tunnelling, which was calculated again with the walls' scattering added to the modes' widths. Of the heat in those grains, tunnelling aside, half is carried below 29 cm⁻¹ and nine tenths below 187, and the lowest three branches carry 59%. With tunnelling, the conductivity within such a grain is 0.54 W/(m K) along a, 0.46 along b and 0.59 along c. Tunnelling isn't calculated again for the mean values without four-phonon scattering and with one isotope of each element, but is held at 0.36 W/(m K).", "By the fitted force constants, the lowest optical mode at Γ is 34 cm⁻¹, with 66% of its kinetic energy on Cs (17% on Cs4 and 17% on Cs2), 19% on F and 15% on Co; and the lowest mode of the waves that double the cell, at q = (0, 0, 1/2), is 20 cm⁻¹, with 60% of its kinetic energy on Cs (28% on Cs3 and 25% on Cs1), 21% on F and 18% on Co. Under 40 cm⁻¹ the fit can be off by tens of cm⁻¹, and can hide a weak instability. A mode can be low because its atoms are heavy, so these shares needn't show which atom is held most loosely.", "At 600 K its phonons are strongly damped. Heat then also shifts their frequencies, which is left out, and can change the value by a third or more.", "A separate calculation of its harmonic spectrum, by frozen waves, found no imaginary mode at its own wavevectors.", "The remaining notes are on the crystal's structure and ground state.", "The crystal's relaxation began in space group Cmce with 34 atoms in the primitive cell, and didn't keep that symmetry.", "Its opposed Co moments are equal, as in an antiferromagnet, and it counts as ferrimagnetic only because no symmetry relates their sites."]}, "run_times": {"this_property": ["Drawing of randomly displaced supercells: 10 s on 4 vCPUs (AMD EPYC).", "r²SCAN+U single point, 126 runs (spin-polarised): from 51 s (102 atoms, 2 k-points) to 12 min (170 atoms, 2 k-points) on 16 vCPUs, summing to 9.3 h.", "r²SCAN+U single point, 3 runs (170 atoms, spin-polarised): from 2.6 min (1 k-point) to 11 min (4 k-points) on 32 vCPUs (AMD EPYC), summing to 17 min.", "r²SCAN+U single point, 13 runs (spin-polarised): from 16 min (170 atoms, 1 k-point) to 97 min (170 atoms, 2 k-points) on 32 vCPUs, summing to 11 h.", "r²SCAN+U single point, 4 runs (1 k-point, spin-polarised): from 18 min (170 atoms) to 19 min (136 atoms) on 16 vCPUs (AMD EPYC), summing to 74 min.", "r²SCAN+U single point, with its SCF unconverged, 9 runs (2 k-points, spin-polarised): from 19 min (136 atoms) to 75 min (170 atoms) on 16 vCPUs (AMD EPYC), summing to 6.4 h.", "PBEsol+U single point, 2 runs (34 atoms, 18 k-points, spin-polarised): 19 to 32 s each on 16 vCPUs.", "PBEsol+U search for the lowest filling of the orbitals (34 atoms, 6 k-points, spin-polarised, light settings): 16 min on 4 vCPUs (AMD EPYC).", "PBEsol+U relaxation, 2 runs (34 atoms, spin-polarised): 48 s (18 k-points, 7 steps) and 73 s (72 k-points, 2 steps) on 16 vCPUs (AMD EPYC).", "PBEsol+U single point with band energies, 2 runs (34 atoms, 72 k-points, spin-polarised): 71 s (bands at 28 k-points) and 1.7 min (bands at 81 k-points) on 16 vCPUs (AMD EPYC).", "PBEsol+U DFPT permittivity and Born charges with their ground state (34 atoms, 24 k-points, 96-point k-mesh for the field's response in a reduced basis, spin-polarised): 10 min on 32 vCPUs (AMD EPYC).", "phono3py and FourPhonon, phonon Boltzmann transport with three-phonon scattering and randomly sampled four-phonon processes, after a fit of force constants to given forces (34 atoms, 147 three-phonon q-points): 30 min on 32 vCPUs (Intel Xeon).", "Together these used 647 vCPU-hours."]}}